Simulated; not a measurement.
{"material": "amorphous Al₃O₃N", "defect": "C in place of O", "method": "These results are calculated by density functional theory, in the hybrid HSE06 unless a key names another functional. The film is modelled by 6 periodic cells, with no surface, which were chosen from 12 for a low energy and a wide gap. First the learned potential PET-MAD-S 1.6 quenched them from the melt at about 60 K/ps, with springs to keep hot anions from pairing. r²SCAN then aged each by keeping whichever of over 100 local disturbances lowered it, and r²SCAN+rVV10 relaxed it to zero stress. Plain r²SCAN then relaxed its atoms once more. Each site is a random O atom of a cell. The film only relaxes about the defect, and isn't melted or annealed with it, so an impurity that was there during growth may be bonded otherwise. Our plane-wave PAW DFT code relaxed each charge at fixed volume and spin, first in r²SCAN (500 eV) from distorted starts and from the neighbouring charges' structures, and then in HSE06 (450 eV) from the best of those, at the k-point (¼, ¼, ¼), with Γ too for the band edges. Spin–orbit coupling and zero-point motion are left out. Charged cells have Kumagai and Oba's correction, and vertical levels that of Gake et al., both in our own code, with the film's dielectric constants from perturbation theory in r²SCAN, at Γ in one to three of its cells.", "known_error": "In our tests, mostly on vacancies, H and main-group guests in oxides and nitrides, a site's thermodynamic level in HSE06 moved by 0.05 eV in VASP at the same structures (root mean square), by 0.2 in a cell four times as large, and by 0.2 with 60% more starts, which moved a mean of six sites by 0.1. Most hardly moved, and a few by 1 eV or more. Those starts moved HSE06's vertical levels by 0.4 eV, and formation energies in both HSE06 and r²SCAN by 0.2, apart from two sites in Si₃N₄. Where we compared them, HSE06's gaps of such cells lay from about 1.5 eV under measured ones (SiO₂ and AlN) to about 1 over (Nb₂O₅), so whether a level near an edge is in a real film's gap isn't settled.", "check_against_measurements": "We found no measured level of an identified defect in an amorphous nitride. In HSE06, eleven vertical levels in amorphous oxides were 0.9 eV from measured absorption, photoemission and detrapping energies (root mean square), which misses our bar of 0.6, though an absorption also has the attraction that these leave out. The error in a change was 1.2 eV, against 2.1 for predicting none. HSE06's thermodynamic levels in two silicate glasses failed against redox potentials in melts: under 80% of pairs were in order, and changes were worse than predicting none. A melt compensates each charge and these cells don't, and the errors follow the defect's charge, by about 1 eV for each unit.", "definitions": "A level is the Fermi level at which two relaxed charges are equal in energy, whatever barrier lies between them. A vertical level keeps the atoms of its first charge, and has no attraction between electron and hole. Each method's edges are its own highest filled and lowest empty levels of the same cell with nothing added. They can be tail states, and they and the film's own traps can lie on the miscoordinated atoms that a fast quench leaves. U is the level at which a charge gains an electron less that at which it loses one. It is given only at sites where every carrier is on or beside the defect, so its mean needn't be the difference of the mean levels. A carrier counts as spread if under about half of it lies in a sphere of 15 atoms' volume. So small a cell can't hold a shallow, hydrogen-like state. A state with no unpaired electron is spin-restricted. Each method has its own state of each charge, which is the lowest that it found, except that one with a spread carrier has to be 0.7 eV lower to count, and one with a carrier trapped elsewhere 0.5 eV. Charges that weren't tried can be lower, as the film itself can trap further carriers. A bond is any contact within 0.45 Å of the covalent radii's sum that no third atom bridges at over 80°. Formation energies have the Fermi level at the method's own valence edge, and exchange atoms with graphite and O₂ molecules. They leave out what the glass itself gained, where undoing the defect shows a gain. An atom's spin or share is that in its Voronoi cell.", "charges_tried": ["+2", "+1", "0", "−1", "−2"], "site": "4 of 6", "place_angstrom": [5.82, 6.76, 5.47], "bonds_of_the_O_that_was_there_in_r2scan": "Al at 1.74, Al at 1.76, Al at 2.00 Å", "the_host_cells_atoms_by_number_of_bonds_in_r2scan": {"Al": {"4": 29, "5": 16, "6": 3}, "N": {"4": 16}, "O": {"2": 1, "3": 42, "4": 5}}, "structure_before_relaxing_made_from_the_r2scan_host": {"lattice_angstrom": [[10.867, 0.032, 0.323], [0.03, 10.801, -0.168], [0.323, -0.176, 10.201]], "positions_angstrom": {"Al1": [8.42, 8.91, 3.01], "Al2": [0.63, 2.0, 0.18], "Al3": [10.52, 3.15, 3.04], "Al4": [3.74, 2.81, 6.39], "Al5": [0.48, 2.15, 5.44], "Al6": [8.41, 2.18, 0.56], "Al7": [3.02, 9.29, 7.43], "Al8": [0.79, 8.42, 1.9], "Al9": [9.64, 0.37, 3.91], "Al10": [4.62, 0.62, 4.37], "Al11": [5.89, 6.24, 8.7], "Al12": [7.12, 0.66, 9.19], "Al13": [9.98, 8.2, 4.77], "Al14": [3.56, 6.54, 3.0], "Al15": [8.2, 8.59, 8.22], "Al16": [5.69, 3.24, 8.76], "Al17": [5.46, 9.63, 2.67], "Al18": [10.38, 7.27, 10.14], "Al19": [1.35, 10.23, -0.14], "Al20": [2.68, 3.59, 2.05], "Al21": [4.5, 5.79, 6.05], "Al22": [10.77, 0.24, 8.13], "Al23": [1.92, 7.55, 5.52], "Al24": [1.2, 6.35, 7.61], "Al25": [5.73, 9.75, 7.4], "Al26": [9.29, 10.25, 0.43], "Al27": [5.04, 4.09, 3.75], "Al28": [6.62, 2.37, 5.86], "Al29": [2.7, 4.02, 9.02], "Al30": [7.94, 3.29, 3.18], "Al31": [1.66, 10.26, 5.07], "Al32": [8.18, 10.51, 6.19], "Al33": [10.55, 4.17, 10.3], "Al34": [7.48, 7.21, 5.86], "Al35": [1.64, 0.78, 2.92], "Al36": [6.42, 7.04, 2.78], "Al37": [2.02, 4.36, 4.89], "Al38": [6.06, 8.9, 0.35], "Al39": [4.64, 8.32, 5.11], "Al40": [8.88, 5.59, 8.17], "Al41": [1.63, 6.01, 0.58], "Al42": [3.98, 1.18, 9.07], "Al43": [7.18, 4.75, 0.64], "Al44": [5.55, 2.03, 1.54], "Al45": [8.78, 2.62, 7.37], "Al46": [3.51, 8.38, 0.39], "Al47": [9.34, 6.14, 2.41], "Al48": [10.34, 5.14, 5.7], "N49": [0.23, 3.69, 4.44], "N50": [5.63, 1.62, 9.89], "N51": [10.05, 7.76, 2.96], "N52": [3.91, 2.9, 8.22], "N53": [7.1, 3.12, 1.54], "N54": [10.97, 0.22, 9.98], "N55": [10.61, 5.93, 0.98], "N56": [6.92, 8.76, 1.93], "N57": [2.43, 7.35, 1.59], "N58": [1.17, 5.76, 5.88], "N59": [7.54, 6.77, 7.94], "N60": [4.01, 4.24, 5.27], "N61": [8.91, 9.77, 4.66], "N62": [9.94, 2.92, 1.15], "N63": [0.44, 0.64, 4.34], "N64": [1.34, 2.36, 2.03], "O65": [7.81, 0.49, 0.48], "O66": [2.09, 2.67, 5.9], "O67": [2.11, 5.72, 8.95], "O68": [8.9, 4.61, 9.66], "O69": [4.2, 10.71, 7.72], "O70": [7.63, 6.11, 1.67], "O71": [6.78, 3.27, 7.34], "O72": [4.57, 9.62, 1.08], "O73": [3.02, 9.17, 5.45], "O74": [9.3, 10.03, 7.61], "O75": [10.4, 6.51, 8.54], "O76": [9.11, 2.01, 3.49], "O77": [2.49, 4.97, 3.18], "O78": [5.52, 0.72, 2.81], "O79": [7.65, 7.43, 4.01], "O80": [5.45, 9.88, 4.54], "O81": [2.95, 9.04, 9.32], "O82": [6.18, 4.7, 9.68], "O83": [9.08, 8.48, 9.84], "O84": [1.08, 3.29, 9.18], "O85": [6.74, 9.51, 9.01], "O86": [9.31, 4.34, 6.97], "O87": [0.32, 8.61, 0.16], "O88": [7.3, 8.9, 6.58], "O89": [1.45, 10.5, 6.86], "O90": [1.86, 7.89, 7.26], "O91": [5.19, 5.62, 2.85], "O92": [9.16, 4.6, 3.26], "O93": [9.42, 10.27, 2.18], "O94": [5.35, 7.35, 9.99], "O95": [3.42, 6.83, 4.88], "O96": [2.98, 11.21, 3.88], "O97": [8.21, 1.59, 5.94], "O98": [1.47, 10.12, 1.73], "O99": [6.74, 0.4, 7.42], "O100": [2.67, 4.52, 0.56], "O101": [4.75, 7.98, 3.2], "O102": [4.67, 8.42, 7.0], "O103": [4.6, 5.6, 7.75], "O104": [4.98, 1.72, 5.66], "O105": [6.62, 3.4, 4.35], "O106": [4.33, 3.03, 2.46], "O107": [2.53, 0.9, 10.01], "O108": [0.8, 8.6, 4.63], "O109": [8.37, 2.02, 8.99], "O110": [9.38, 6.77, 5.74], "O111": [10.42, 1.8, 7.26], "C112": [5.82, 6.76, 5.47]}}, "gap_in_hse06_ev": 4.61, "gap_in_r2scan_ev": 3.72, "levels": [{"charges": "+2/+1", "above_valence_edge_in_hse06_ev": 2.26, "below_conduction_edge_in_hse06_ev": 2.34, "above_valence_edge_in_r2scan_ev": 1.54}, {"charges": "+1/0", "above_valence_edge_in_hse06_ev": 2.57, "below_conduction_edge_in_hse06_ev": 2.03, "above_valence_edge_in_r2scan_ev": 1.95}, {"charges": "0/−1", "above_valence_edge_in_hse06_ev": 3.05, "below_conduction_edge_in_hse06_ev": 1.56, "above_valence_edge_in_r2scan_ev": 2.14}, {"charges": "−1/−2", "above_valence_edge_in_hse06_ev": 3.51, "below_conduction_edge_in_hse06_ev": 1.1, "above_valence_edge_in_r2scan_ev": 2.88}], "vertical_levels": [{"from_charge": "+2", "to_charge": "+1", "above_valence_edge_in_hse06_ev": 4.34, "below_conduction_edge_in_hse06_ev": 0.26}, {"from_charge": "+1", "to_charge": "+2", "above_valence_edge_in_hse06_ev": 0.46, "below_conduction_edge_in_hse06_ev": 4.15}, {"from_charge": "+1", "to_charge": "0", "above_valence_edge_in_hse06_ev": 4.47, "below_conduction_edge_in_hse06_ev": 0.14}, {"from_charge": "0", "to_charge": "+1", "above_valence_edge_in_hse06_ev": 0.48, "below_conduction_edge_in_hse06_ev": 4.12}, {"from_charge": "−1", "to_charge": "0", "above_valence_edge_in_hse06_ev": 0.62, "below_conduction_edge_in_hse06_ev": 3.99}, {"from_charge": "−1", "to_charge": "−2", "above_valence_edge_in_hse06_ev": 4.78, "below_conduction_edge_in_hse06_ev": -0.18, "notes_on_hse06": ["Here it lies within the conduction band."]}, {"from_charge": "−2", "to_charge": "−1", "above_valence_edge_in_hse06_ev": 1.94, "below_conduction_edge_in_hse06_ev": 2.67}], "u_by_charge_in_hse06_ev": {"+1": 0.31, "0": 0.48, "−1": 0.46}, "states_in_hse06": [{"charge": "+2", "unpaired_electrons": 0, "carriers": "on or beside the defect", "lowest_of_the_charges_tried_at_fermi_levels": "below 2.26 eV", "formation_energy_in_r2scan_ev": 4.9, "correction_included_in_hse06_ev": 0.76, "bonds_of_the_added_C": "N at 1.34, Al at 1.93, Al at 2.04 Å", "new_bonds_between_anions": ["N59–C112 at 1.34 Å"], "other_minima": [{"uncorrected_energy_over_this_in_hse06_ev": 0.07, "unpaired_electrons": 0}], "unpaired_electrons_tried_in_either_method": [0, 2], "starts": {"HSE06": 2, "r²SCAN": 17}, "largest_force_ev_per_angstrom": 0.054, "relaxed_positions_of_atoms_that_moved_over_0.15_angstrom": {"Al7": [2.72, 9.41, 7.52], "Al11": [5.5, 5.9, 9.02], "Al15": [8.4, 8.88, 8.3], "Al16": [5.69, 3.03, 8.78], "Al21": [4.55, 5.8, 6.32], "Al22": [10.8, 0.43, 8.19], "Al25": [5.74, 9.54, 7.41], "Al29": [2.8, 4.16, 8.94], "Al34": [7.73, 7.21, 5.65], "Al36": [6.34, 7.03, 2.65], "Al39": [4.51, 8.5, 4.97], "N50": [5.65, 1.47, 9.87], "N59": [7.02, 6.14, 7.95], "O67": [1.87, 5.78, 9.0], "O69": [4.22, 10.42, 7.8], "O73": [3.02, 9.22, 5.63], "O74": [9.36, 10.24, 7.65], "O75": [10.21, 6.56, 8.47], "O79": [7.38, 7.45, 4.0], "O81": [2.8, 8.99, 9.36], "O82": [6.02, 4.44, 9.87], "O85": [6.74, 9.33, 8.98], "O87": [0.16, 8.7, 0.22], "O88": [7.73, 8.63, 6.72], "O94": [5.21, 7.26, 10.09], "O95": [3.55, 6.87, 4.97], "O99": [6.76, 0.17, 7.39], "O102": [5.15, 8.12, 6.57], "O103": [4.14, 5.45, 8.04], "O108": [0.92, 8.59, 4.54], "O110": [9.48, 6.77, 5.62], "C112": [6.53, 6.11, 6.7]}}, {"charge": "+1", "unpaired_electrons": 1, "carriers": "on or beside the defect", "lowest_of_the_charges_tried_at_fermi_levels": "above 2.26 eV and below 2.57 eV", "formation_energy_in_r2scan_ev": 6.44, "correction_included_in_hse06_ev": 0.17, "bonds_of_the_added_C": "O at 1.37, Al at 1.87, Al at 1.97 Å", "new_bonds_between_anions": ["O79–C112 at 1.37 Å"], "atoms_with_most_spin": [{"atom": "C112", "spin": 0.56}, {"atom": "O79", "spin": 0.2, "from_the_added_atom_angstrom": 1.4, "bonds": "C at 1.37, Al at 1.74 Å"}], "unpaired_electrons_tried_in_either_method": [1, 3], "starts": {"HSE06": 1, "r²SCAN": 22}, "largest_force_ev_per_angstrom": 0.016, "relaxed_positions_of_atoms_that_moved_over_0.15_angstrom": {"Al1": [8.48, 9.05, 2.87], "Al15": [8.28, 8.69, 8.36], "Al21": [4.63, 5.81, 5.91], "Al34": [7.64, 7.12, 6.37], "Al36": [6.25, 6.97, 2.55], "Al40": [8.97, 5.56, 8.29], "N51": [9.9, 7.76, 2.94], "N59": [7.66, 6.81, 8.21], "O79": [7.06, 6.78, 4.08], "O88": [7.4, 8.87, 6.71], "O91": [5.05, 5.58, 2.68], "O103": [4.79, 5.68, 7.61], "C112": [6.26, 6.64, 5.2]}}, {"charge": "0", "unpaired_electrons": 0, "carriers": "on or beside the defect", "lowest_of_the_charges_tried_at_fermi_levels": "above 2.57 eV and below 3.05 eV", "formation_energy_in_r2scan_ev": 8.39, "bonds_of_the_added_C": "O at 1.54, Al at 1.88, Al at 1.94, Al at 1.99 Å", "new_bonds_between_anions": ["O102–C112 at 1.54 Å"], "other_minima": [{"uncorrected_energy_over_this_in_hse06_ev": 0.33, "unpaired_electrons": 0}, {"uncorrected_energy_over_this_in_hse06_ev": 0.96, "unpaired_electrons": 2}], "unpaired_electrons_tried_in_either_method": [0, 2], "starts": {"HSE06": 3, "r²SCAN": 28}, "largest_force_ev_per_angstrom": 0.019, "relaxed_positions_of_atoms_that_moved_over_0.15_angstrom": {"Al7": [2.86, 9.34, 7.52], "Al11": [5.91, 6.41, 8.64], "Al14": [3.52, 6.49, 2.84], "Al16": [5.57, 3.52, 8.63], "Al21": [4.58, 5.64, 6.24], "Al25": [5.83, 9.62, 7.46], "Al29": [2.65, 3.87, 8.99], "Al39": [4.44, 8.35, 4.76], "O69": [4.27, 10.49, 7.77], "O73": [3.11, 9.2, 5.67], "O79": [7.48, 7.36, 4.07], "O80": [5.35, 9.89, 4.38], "O95": [3.12, 7.05, 4.43], "O101": [4.79, 7.97, 2.97], "O102": [5.15, 7.91, 7.49], "O103": [4.81, 5.22, 7.89], "O108": [0.79, 8.68, 4.79], "C112": [5.4, 7.32, 6.09]}}, {"charge": "−1", "unpaired_electrons": 1, "carriers": "on or beside the defect", "lowest_of_the_charges_tried_at_fermi_levels": "above 3.05 eV and below 3.51 eV", "formation_energy_in_r2scan_ev": 10.53, "correction_included_in_hse06_ev": 0.24, "bonds_of_the_added_C": "Al at 1.89, Al at 1.99, Al at 2.01 Å", "atoms_with_most_spin": [{"atom": "C112", "spin": 0.77}], "unpaired_electrons_tried_in_either_method": [1], "starts": {"HSE06": 1, "r²SCAN": 23}, "largest_force_ev_per_angstrom": 0.019, "relaxed_positions_of_atoms_that_moved_over_0.15_angstrom": {"Al1": [8.21, 9.14, 2.97], "Al8": [1.17, 8.37, 2.03], "Al9": [9.52, 0.44, 4.0], "Al10": [4.64, 0.87, 4.21], "Al13": [9.85, 8.1, 4.69], "Al14": [3.38, 6.5, 2.93], "Al17": [5.24, 9.69, 2.57], "Al21": [4.6, 5.95, 5.78], "Al23": [1.52, 7.46, 5.17], "Al28": [6.69, 2.49, 5.75], "Al30": [7.99, 3.46, 3.08], "Al31": [1.08, 10.05, 5.32], "Al34": [7.51, 7.07, 6.15], "Al36": [6.2, 6.94, 2.84], "Al39": [4.09, 8.57, 4.77], "Al40": [9.03, 5.61, 8.26], "Al41": [1.73, 5.94, 0.47], "Al46": [3.56, 8.33, 0.26], "Al47": [10.06, 6.26, 2.78], "N51": [11.37, 7.36, 3.72], "N56": [6.73, 8.77, 2.05], "N57": [2.56, 7.27, 1.37], "N59": [7.66, 6.77, 8.05], "N61": [8.7, 9.8, 4.63], "O66": [2.06, 2.78, 6.07], "O67": [2.2, 5.63, 8.85], "O69": [4.2, 10.6, 7.89], "O70": [7.23, 6.12, 1.66], "O72": [4.54, 9.65, 0.9], "O73": [2.4, 9.14, 4.67], "O75": [10.52, 6.57, 8.62], "O77": [2.34, 4.91, 3.13], "O79": [8.96, 7.59, 3.13], "O80": [5.1, 10.01, 4.36], "O81": [2.79, 8.96, 9.32], "O87": [0.22, 8.67, 0.48], "O89": [1.48, 10.48, 7.01], "O90": [2.04, 7.85, 7.03], "O91": [4.89, 5.6, 2.65], "O92": [9.32, 4.68, 3.2], "O95": [3.29, 6.86, 4.79], "O96": [3.04, 11.89, 3.81], "O98": [1.66, 10.12, 1.82], "O101": [4.47, 8.06, 3.04], "O102": [4.46, 8.66, 6.55], "O103": [4.79, 5.86, 7.48], "O108": [0.08, 8.65, 5.58], "O110": [9.21, 6.61, 5.63], "C112": [6.21, 6.66, 4.84]}}, {"charge": "−2", "unpaired_electrons": 0, "lowest_of_the_charges_tried_at_fermi_levels": "above 3.51 eV", "formation_energy_in_r2scan_ev": 13.41, "correction_included_in_hse06_ev": 0.89, "bonds_of_the_added_C": "Al at 1.88, Al at 1.95, Al at 1.95, Al at 2.25 Å", "unpaired_electrons_tried_in_either_method": [0], "starts": {"HSE06": 1, "r²SCAN": 10}, "largest_force_ev_per_angstrom": 0.032, "relaxed_positions_of_atoms_that_moved_over_0.15_angstrom": {"Al1": [8.14, 9.14, 3.01], "Al8": [1.17, 8.4, 1.94], "Al9": [9.54, 0.44, 4.0], "Al10": [4.69, 0.79, 4.28], "Al14": [3.32, 6.63, 2.93], "Al17": [5.14, 9.64, 2.59], "Al21": [4.62, 5.92, 5.78], "Al22": [10.71, 0.3, 8.28], "Al23": [1.61, 7.52, 5.29], "Al27": [5.04, 4.3, 3.65], "Al28": [6.7, 2.53, 5.73], "Al29": [2.64, 3.86, 8.95], "Al30": [8.03, 3.5, 3.06], "Al31": [1.17, 10.11, 5.37], "Al34": [7.43, 7.12, 6.07], "Al36": [6.33, 6.85, 2.91], "Al39": [4.42, 8.4, 4.9], "Al41": [1.72, 5.93, 0.43], "Al46": [3.54, 8.35, 0.18], "Al47": [10.08, 6.3, 2.77], "N51": [11.41, 7.44, 3.68], "N56": [6.64, 8.66, 2.1], "N57": [2.53, 7.29, 1.26], "N61": [8.72, 9.81, 4.66], "O66": [2.08, 2.76, 6.07], "O67": [2.16, 5.58, 8.83], "O70": [7.34, 5.93, 1.79], "O72": [4.54, 9.65, 0.87], "O73": [2.66, 9.23, 5.21], "O74": [9.24, 10.12, 7.73], "O77": [2.32, 4.97, 3.09], "O79": [8.95, 7.6, 3.13], "O80": [5.28, 9.97, 4.44], "O81": [2.81, 9.04, 9.26], "O87": [0.16, 8.72, 0.43], "O89": [1.41, 10.55, 7.08], "O90": [1.98, 7.81, 7.14], "O91": [4.85, 5.74, 2.61], "O92": [9.38, 4.71, 3.26], "O94": [5.38, 7.35, 9.84], "O95": [3.25, 6.84, 4.83], "O96": [3.1, 11.76, 3.79], "O98": [1.63, 10.15, 1.77], "O100": [2.64, 4.38, 0.49], "O101": [4.07, 8.3, 3.09], "O102": [4.56, 8.52, 6.77], "O103": [4.79, 5.7, 7.49], "O104": [5.1, 1.82, 5.62], "O105": [6.67, 3.54, 4.23], "O108": [0.17, 8.69, 5.54], "O110": [9.19, 6.66, 5.62], "C112": [6.05, 6.85, 4.84]}}]}